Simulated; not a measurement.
{"formula": "Cs2TlIn3I6", "space_group": "C2/m", "property": "Bader charges", "method": {"name": "r²SCAN+rVV10, with Bader's analysis of the density", "program": "our DFT code", "known_error": "In our tests on over 100 crystals, our DFT code's and VASP's mean charges of an element differed by 0.01 e in the median, and by about 0.3 e at most, in perchlorates, where our DFT code's match a calculation with all the electrons."}, "notes": ["Sites are numbered by element in the order of the structure's list, and are given only where an element's atoms differ by 0.05 e or more.", "A Bader charge is not an oxidation state: in a salt it's usually smaller, and in an alloy it also counts how the atoms share the space.", "Our own script averages the atoms' charges, and gives any maximum of the density on a bond between two like atoms of a non-metal or metalloid to those atoms.", "The values leave out spin–orbit coupling.", "The remaining notes are on the crystal's structure and ground state.", "Without spin–orbit coupling, the gap in r²SCAN+rVV10 of a halide of Tl or Pb is typically about 10% too narrow.", "With spin–orbit coupling a gap in r²SCAN+rVV10 is usually too narrow, so it needn't be nearer the real one than the gap without."], "caution": "The crystal's structure or ground state is in some doubt; see the notes after the results.", "structure": {"cell": {"a": 20.767, "b": 5.243, "c": 9.76, "beta": 90.31}, "sites": [["Cs", "4i", 0.3159, 0, 0.7497], ["Tl", "2a", 0, 0, 0], ["In", "2c", 0, 0, 0.5], ["In", "4i", 0.338, 0, 0.2497], ["I", "4i", 0.1612, 0, 0.5202], ["I", "4i", 0.1625, 0, -0.0208], ["I", "4i", 0.4929, 0, 0.2509]], "relaxed_in": "r²SCAN+rVV10", "starting_structure": "a calculated one from the Alexandria database"}, "values": {"mean_charges_e": {"Cs": 0.8, "Tl": 0.59, "In": 0.62, "I": -0.67}, "charges_of_unlike_sites_e": {"I1": -0.7, "I2": -0.69, "I3": -0.63}, "mean_basin_volumes_Å3": {"Cs": 38.9, "Tl": 34.9, "In": 33.4, "I": 52.8}}, "ground_state": {"method": "r²SCAN+rVV10", "program": "our DFT code", "energy_above_hull_meV_per_atom": 52, "magnetic_order": "none"}, "notes_on_the_results": {"notes": ["The remaining notes are on the crystal's structure and ground state.", "The crystal's relaxation moved far from the starting structure."]}, "run_times": {"this_property": ["Our DFT code, r²SCAN+rVV10 single point with Bader charges (12 atoms, 80 k-points): 18 s on 16 vCPUs (Intel Xeon)."]}}